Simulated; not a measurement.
{"formula": "Pd3In7", "space_group": "Im-3m", "property": "orbital make-up of the electronic states", "method": {"name": "r²SCAN, with Löwdin's projections of the states", "program": "our DFT code", "known_error": "In our tests on 61 crystals, our DFT code and VASP agreed within 0.05 eV on a centre and 1 point on a share nine times in ten, but another choice of orbitals often changes a share by 10 to 60% of itself, and typically moves a centre by 0.1 eV, or by 0.3 for an early metal's d and 0.7 for a metal's p."}, "notes": ["Our DFT code projects the states on free atoms' orbitals, made orthogonal by Löwdin's method, and our own script averages over energy, so counts and shares are approximate.", "A shell's centre is the mean energy of the middle 80% of its filled states, over all its element's atoms, and its marks are the means around their 10% and 90% points. Its count includes its share of the bonds, so a formally empty shell has one too.", "Energies are from the Fermi level, and states are counted down to −12 eV, or −17 for In 5s and In 5p. A shell may have gaps between its marks, so its centre is a mean and needn't be a level. Weight in a distant band can pull a mark far out, and the centre too.", "Densities of states are of both spins, and are converged to about 5%, except beside narrow peaks and in dips. Those at the Fermi level are averaged over about 0.1 eV, so beside a steep edge they take in its tail.", "The rest of the states lies in shells that aren't named, such as most elements' outer s, or in no orbital, as between the atoms. Most metals' empty p shells aren't projected on, so their neighbours' counts and shares take in part of that weight.", "These states are calculated without spin–orbit coupling, which would split In 5p."], "structure": {"cell": {"a": 9.503}, "sites": [["Pd", "12e", 0.3483, 0, 0], ["In", "12d", 0.25, 0, 0.5], ["In", "16f", 0.1618, 0.1618, 0.1618]], "relaxed_in": "r²SCAN", "starting_structure": "a calculated one from the Materials Project"}, "values": {"filled_shells": {"Pd 4d": {"electrons_per_atom": 9.3, "centre_eV": -3.46, "lower_mark_eV": -4.9, "upper_mark_eV": -2.1}, "In 5s": {"electrons_per_atom": 1.2, "centre_eV": -5.27, "lower_mark_eV": -8.3, "upper_mark_eV": -1.2}, "In 5p": {"electrons_per_atom": 1.9, "centre_eV": -3.31, "lower_mark_eV": -7.4, "upper_mark_eV": -0.6}}, "states_at_the_fermi_level_per_eV_per_atom": 0.17, "mean_states_per_eV_per_atom_in_ranges_from_the_fermi_level": {"−1.5 to 0 eV": 0.42, "−0.3 to 0 eV": 0.24, "0 to 0.3 eV": 0.19, "0 to 1.5 eV": 0.29}, "shares_at_the_fermi_level_percent": {"In 5p": 66, "In 5s": 18, "Pd 4d": 12, "the rest": 4}, "states_at_the_fermi_level_per_eV_per_atom_of_its_element": {"Pd 4d": 0.067, "In 5s": 0.043, "In 5p": 0.16}}, "ground_state": {"method": "r²SCAN", "program": "our DFT code", "energy_above_hull_meV_per_atom": 0, "magnetic_order": "none"}, "notes_on_the_results": {"notes": ["Within 1.5 eV of the Fermi level the density of states, per eV and atom and averaged over about 0.1 eV, is highest (0.54) at the lower end of that range. Within 1.5 eV of the Fermi level it is lowest (0.16) at +0.35 eV."]}, "run_times": {"this_property": ["Our DFT code, r²SCAN single point with density of states (20 atoms, 6×6×6 k-mesh, 10×10×10 k-mesh for the density of states): 18 s on 16 vCPUs (AMD EPYC)."]}}